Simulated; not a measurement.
{"formula": "La2AuZn3Ge4", "space_group": "P-4m2", "property": "relaxed structure and formation energy", "method": {"name": "r²SCAN", "program": "dft", "known_error": "On alloys and other crystals with few anions or none in our tests, it missed measured formation enthalpies by 0.05 eV per atom and volumes by 1.5% on average. Its competing phases and elements may have used any of our builds. Put on one zero, their energies agreed within 0.13 meV per atom in nine of ten, but about one magnetic run in fifty ended in another state."}, "notes": ["A learned potential took the relaxation's first steps, and DFT finished it. No distortion of lower symmetry was looked for, except any that an order of spins or orbitals brings, so the crystal may be unstable against one.", "The values with spin–orbit coupling rest on a further run, with no atom moved. All the others leave it out.", "The hull is built from a list of measured and predicted phases of these elements, in the same method. Most of those were relaxed by a learned potential and then loosely by DFT, which in a few left the potential's cell as it was.", "In our tests the cohesive energies of 22 transition metals missed by 0.4 eV per atom on average, and a compound carries its elements' errors in proportion.", "The states at the Fermi level are averaged over about 0.1 eV.", "A label such as Zn1 counts that element's sites, in the structure's order.", "The formation energy is relative to double hcp La, fcc Au, hcp Zn and diamond Ge.", "Our list of phases has no other structure of this formula, so none was compared."], "values": {"formation_energy_eV_per_atom": -0.56, "energy_above_hull_meV_per_atom": 24, "cohesive_energy_eV_per_atom": 3.68, "band_gap_eV": 0.0, "states_at_fermi_level_per_eV_per_atom": 0.19, "unenhanced_sommerfeld_coefficient_mJ_per_K2_per_mol_of_atoms": 0.44, "density_g_per_cm3": 7.96, "volume_Å3_per_atom": 20.06, "magnetic_order": "none", "formation_energy_with_spin_orbit_eV_per_atom": -0.564, "band_gap_with_spin_orbit_eV": 0.0, "states_at_fermi_level_with_spin_orbit_per_eV_per_atom": 0.19, "dimensions_of_bonding": 3, "is_polar": false, "nearest_neighbours_Å": {"Zn–Ge": 2.43, "Au–Ge": 2.63, "La–Ge": 3.33}, "neighbours": {"La": "8 Ge (4 at 3.33 and 4 at 3.38 Å), 6 Zn (4 at 3.38 and 2 at 3.39 Å) and 2 Au at 3.39 Å [1 more Ge at 3.99 Å]", "Au": "4 Ge at 2.63 Å, 4 Zn at 3.13 Å and 4 La at 3.39 Å", "Zn1": "4 Ge at 2.63 Å, 4 Au at 3.13 Å and 4 La at 3.39 Å", "Zn2": "5 Ge (1 at 2.43 and 4 at 2.56 Å) and 4 La at 3.38 Å", "Ge1 and Ge2": "4 Zn at 2.56 Å, 4 Ge at 3.13 Å and 4 La at 3.38 Å", "Ge3": "3 Zn (1 at 2.43 and 2 at 2.63 Å), 2 Au at 2.63 Å and 4 La at 3.33 Å [1 more La at 3.99 Å]"}, "lowest_mixture_of_other_formulas": [{"formula": "La2Zn3Ge6", "space_group": "Cmcm", "share_of_atoms": 0.471, "formation_energy_eV_per_atom": -0.484, "structure_is_from": "the Materials Project"}, {"formula": "LaAuZn2Ge", "space_group": "I4mm", "share_of_atoms": 0.357, "formation_energy_eV_per_atom": -0.649, "structure_is_by_analogy": true}, {"formula": "La3Au2Zn2Ge4", "space_group": "Immm", "share_of_atoms": 0.157, "formation_energy_eV_per_atom": -0.787, "structure_is_from": "OQMD"}, {"formula": "Ge", "share_of_atoms": 0.014}], "energy_above_that_mixture_meV_per_atom": 24}, "structure": {"cell": {"a": 4.422, "c": 10.259}, "sites": [["La", "2g", 0, 0.5, 0.251], ["Au", "1a", 0, 0, 0], ["Zn", "1b", 0.5, 0.5, 0], ["Zn", "2g", 0, 0.5, 0.6249], ["Ge", "1c", 0.5, 0.5, 0.5], ["Ge", "1d", 0, 0, 0.5], ["Ge", "2g", 0, 0.5, 0.8617]], "relaxed_in": "r²SCAN", "before_relaxation": {"source": "a calculated one from the Alexandria database", "space_group": "P-4m2", "cell": {"a": 4.451, "c": 10.353}, "sites": [["La", "2g", 0, 0.5, 0.2528], ["Au", "1a", 0, 0, 0], ["Zn", "1b", 0.5, 0.5, 0], ["Zn", "2g", 0, 0.5, 0.6252], ["Ge", "1c", 0.5, 0.5, 0.5], ["Ge", "1d", 0, 0, 0.5], ["Ge", "2g", 0, 0.5, 0.8613]]}}, "notes_on_the_results": {"notes": ["No lower state came from starting with parallel spins."]}, "run_times": {"relaxation_and_ground_state": ["The learned potential PET-MAD, first guess at the structure, which DFT may not use (10 atoms): 10 s on 4 vCPUs (AMD EPYC).", "r²SCAN single point, 5 runs (10 atoms): from 11 s (192 k-points, light settings) to 23 s (432 k-points) on 4 vCPUs (AMD EPYC), summing to 93 s.", "r²SCAN relaxation (10 atoms, 196 k-points, 5 steps): 12 s on 16 vCPUs (AMD EPYC).", "r²SCAN single point with band energies (10 atoms, 256 k-points, bands at 115 k-points): 11 s on 16 vCPUs (AMD EPYC).", "r²SCAN single point with density of states (10 atoms, 147 k-points, 1,176-point k-mesh for the density of states): 14 s on 16 vCPUs (AMD EPYC).", "r²SCAN+SOC single point with density of states (10 atoms, 147 k-points, 1,176-point k-mesh for the density of states): 43 s on 16 vCPUs (AMD EPYC).", "Together these used 28 vCPU-minutes."]}}